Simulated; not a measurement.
{"formula": "ZnMn2O4", "space_group": "Fddd", "property": "electric field gradients and quadrupole couplings", "method": {"name": "r²SCAN+U (U = 1.7 eV on Mn)", "program": "dft", "known_error": "In our tests on 74 crystals, none a known magnet or with a U, 83 quadrupole couplings lay typically 10% from the measured ones, but small ones can be far off, and in four salts with nearly degenerate d orbitals Fe's Mössbauer splittings were mostly 1.6 to 3 times too large."}, "notes": ["The gradients are for atoms at rest. Vzz is the tensor's principal value of largest size. A coupling is the size of eQVzz/h, for the isotope's tabulated quadrupole moment Q (Stone, IAEA, INDC(NDS)-0833, 2021).", "The gradients are those of the magnetic state, whose order, uneven filling of the orbitals or slight distortion can give a site a gradient or an asymmetry that the structure's symmetry forbids. Where it makes a site's atoms differ, the largest is given. An NQR line leaves out the hyperfine field of that order, which would split it.", "The remaining notes are on the crystal's structure and ground state.", "In our tests on oxides, the gap in r²SCAN with a U missed measured ones by 0.5 eV on average, and was about as often too wide as too narrow.", "r²SCAN+U can choose the wrong magnetic order, or give one to a crystal that really has none.", "With a U, an order of the d orbitals can distort a crystal far more than it really does."], "caution": "The crystal's structure or ground state is in some doubt; see the notes after the results.", "structure": {"origin_choice": 2, "cell": {"a": 8.056, "b": 8.125, "c": 9.265}, "sites": [["Zn", "8a", 0.125, 0.125, 0.125], ["Mn", "16d", 0.5, 0.5, 0.5], ["O", "32h", 0.0115, 0.0123, 0.7454]], "relaxed_in": "r²SCAN+U (U = 1.7 eV on Mn)", "starting_structure": "a calculated one from the Materials Project"}, "values": {"sites": {"Zn": {"Vzz_1e21_V_per_m2": -1.15, "asymmetry": 0.32, "isotope": "67Zn", "quadrupole_coupling_size_MHz": 3.4, "highest_NQR_line_MHz": 1.0}, "Mn": {"Vzz_1e21_V_per_m2": 1.72, "asymmetry": 0.34, "Vzz_axis": "at 43° to its shortest bond (to O)", "isotope": "55Mn", "quadrupole_coupling_size_MHz": 13.7, "highest_NQR_line_MHz": 4.02}, "O": {"Vzz_1e21_V_per_m2": -3.62, "asymmetry": 0.57, "isotope": "17O", "quadrupole_coupling_size_MHz": 2.24, "highest_NQR_line_MHz": 0.637}}}, "ground_state": {"method": "r²SCAN+U", "program": "dft", "energy_above_hull_meV_per_atom": 0, "magnetic_order": "antiferromagnetic"}, "notes_on_the_results": {"notes": ["By Löwdin's projections, Mn's d orbitals hold 5.05 electrons, and dxy + dx²−y² − (dxz + dyz)/2 − dz² is +0.21, with z along the axis of Vzz. These counts move charge from anions to cations, so they compare only between sites with like neighbours, and to about 0.03 electron. A positive imbalance makes Vzz more positive, but uneven p orbitals, which aren't counted, often outweigh it.", "The remaining notes are on the crystal's structure and ground state.", "The crystal's structure is within 0.1 Å of space group I4_1/amd.", "The crystal's relaxation began in space group Fd-3m with 14 atoms in the primitive cell, and didn't keep that symmetry.", "The electrons with a U may settle in several states, and this is the lowest that a search found in this cell."]}, "run_times": {"this_property": ["r²SCAN+U single point with electric field gradients (14 atoms, 245 k-points, spin-polarised): 24 s on 16 vCPUs (Intel Xeon).", "r²SCAN+U single point (14 atoms, 245 k-points, spin-polarised): 20 s on 16 vCPUs (Intel Xeon).", "Together these used 12 vCPU-minutes."]}}